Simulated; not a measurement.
{"material": "amorphous P₀.₉Al₀.₁O₂.₄ on GaN", "family": "amorphous insulators on GaN and silicon carbide", "design": {"channel": "GaN", "host": "P", "guest": "Al", "share": 0.1, "nitrogen": 0}, "what": "one periodic stack of amorphous P₀.₉Al₀.₁O₂.₄ and GaN(0001), with two interfaces", "formula": "Al3Ga120H18N120O91P31", "method": "Quenched from the melt with the learned potential PET-MAD, and partly relaxed in r²SCAN with the channel's inner planes held. The barriers use this stack's line-up, HSE06 edges for the channel, and dielectric-dependent PBE0 edges for the vibrating glass. The channel is two mirrored halves, whose backs are capped with hydrogen and face each other across a gap.", "check_against_measurements": {"summary": "Barriers for holes were compared with 18 photoemission values from three groups, mostly of simple oxides on GaN. A change of insulator within one group's values was 0.63 eV off, against 1.03 eV for predicting no change, but among the metal oxides alone it was hardly better than predicting no change. Barriers for electrons failed the same check (1.6 eV off, no better than no change), and oxynitrides, the interface's own dipole and the other properties are unchecked.", "properties": {"barrier for holes": {"bar": "missed, with an error in a change of 0.63 eV, where 0.5 was allowed and predicting no change gives 1.03", "least_change_taken_as_resolved": "0.65 eV"}}, "failed": {"barrier for electrons": "an error in a change of 1.63 eV, against a bar of 0.50 and 1.60 for predicting no change"}}, "known_limit": "Against 12 measured cases on GaN and SiC, ten of this method's conduction edges were within about 0.8 eV, as often high as low. MgO's was about 3 eV too low, and that of an oxide of Al and Ti 1.5 eV too high. So a change in the barrier for electrons between insulators was no better than predicting none.", "caveats": ["By our own rule, a cell is partly crystallised if its cations' strongest Bragg peak is over half a perfect crystal's. Glassy ones have 0.15 to 0.4 of it, and some lie between.", "The hybrid's gaps of these glasses can miss those of real films by about 2 eV either way. Silica's is 9.9 eV against a measured 8.9 (Afanas'ev and Stesmans, 2000), and MgO's barriers on GaN are 2.3 eV for holes and 0.1 for electrons, against a measured 1.2 and 2.8 (Supardan and colleagues, 2019)."], "quench_ps": 13.8, "partly_crystallised": false, "strongest_bragg_peak_of_the_cations": 0.301, "barriers_ev": {"electrons": 5.105, "holes": 1.093}, "r2scan_gap_at_one_k_point_ev": 1.203, "largest_force_left_ev_angstrom": 0.166, "structure_from_learned_potential": {"lattice_angstrom": [[9.567, 5.524, 0.0], [-9.567, 5.524, 0.0], [0.0, 0.0, 50.062]], "sites_fractional": [["Ga", 0.001, 0.5045, 0.561], ["Ga", 0.1646, 0.8326, 0.5616], ["Ga", 0.0039, 0.0028, 0.5595], ["Ga", 0.17, 0.3331, 0.5593], ["Ga", 0.3341, 0.6683, 0.5595], ["Ga", 0.3353, 0.1659, 0.5608], ["Ga", 0.5033, 0.5031, 0.5596], ["Ga", 0.6713, 0.8319, 0.5599], ["Ga", 0.5056, 0.0022, 0.5672], ["Ga", 0.6724, 0.3367, 0.5607], ["Ga", 0.8354, 0.6681, 0.5562], ["Ga", 0.8366, 0.1658, 0.5587], ["N", 0.1681, 0.6685, 0.5476], ["N", 0.3374, 0.9974, 0.5507], ["N", 0.1709, 0.1679, 0.5461], ["N", 0.335, 0.5014, 0.5477], ["N", 0.5042, 0.8359, 0.5486], ["N", 0.5026, 0.3338, 0.549], ["N", 0.6674, 0.6653, 0.5458], ["N", 0.8358, 0.9984, 0.547], ["N", 0.6663, 0.1647, 0.5492], ["N", 0.8346, 0.4982, 0.5463], ["N", 0.0044, 0.8382, 0.5465], ["N", 0.0031, 0.3374, 0.5487], ["Ga", 0.1665, 0.667, 0.5087], ["Ga", 0.3346, 0.999, 0.5101], ["Ga", 0.1673, 0.1666, 0.508], ["Ga", 0.3336, 0.5004, 0.5085], ["Ga", 0.5009, 0.8347, 0.5094], ["Ga", 0.5004, 0.3333, 0.5091], ["Ga", 0.6664, 0.6667, 0.5076], ["Ga", 0.8337, 0.999, 0.5082], ["Ga", 0.665, 0.1651, 0.5095], ["Ga", 0.8333, 0.4988, 0.508], ["Ga", 0.0017, 0.835, 0.508], ["Ga", 0.0006, 0.3345, 0.5088], ["N", 0.0, 0.5, 0.4958], ["N", 0.1667, 0.8333, 0.4958], ["N", 0.0, 0.0, 0.4958], ["N", 0.1667, 0.3333, 0.4958], ["N", 0.3333, 0.6667, 0.4958], ["N", 0.3333, 0.1667, 0.4958], ["N", 0.5, 0.5, 0.4958], ["N", 0.6667, 0.8333, 0.4958], ["N", 0.5, 0.0, 0.4958], ["N", 0.6667, 0.3333, 0.4958], ["N", 0.8333, 0.6667, 0.4958], ["N", 0.8333, 0.1667, 0.4958], ["Ga", 0.0, 0.5, 0.4567], ["Ga", 0.1667, 0.8333, 0.4567], ["Ga", 0.0, 0.0, 0.4567], ["Ga", 0.1667, 0.3333, 0.4567], ["Ga", 0.3333, 0.6667, 0.4567], ["Ga", 0.3333, 0.1667, 0.4567], ["Ga", 0.5, 0.5, 0.4567], ["Ga", 0.6667, 0.8333, 0.4567], ["Ga", 0.5, 0.0, 0.4567], ["Ga", 0.6667, 0.3333, 0.4567], ["Ga", 0.8333, 0.6667, 0.4567], ["Ga", 0.8333, 0.1667, 0.4567], ["N", 0.1667, 0.6667, 0.4439], ["N", 0.3333, 1.0, 0.4439], ["N", 0.1667, 0.1667, 0.4439], ["N", 0.3333, 0.5, 0.4439], ["N", 0.5, 0.8333, 0.4439], ["N", 0.5, 0.3333, 0.4439], ["N", 0.6667, 0.6667, 0.4439], ["N", 0.8333, 1.0, 0.4439], ["N", 0.6667, 0.1667, 0.4439], ["N", 0.8333, 0.5, 0.4439], ["N", 0.0, 0.8333, 0.4439], ["N", 1.0, 0.3333, 0.4439], ["Ga", 0.1667, 0.6667, 0.4048], ["Ga", 0.3333, 1.0, 0.4048], ["Ga", 0.1667, 0.1667, 0.4048], ["Ga", 0.3333, 0.5, 0.4048], ["Ga", 0.5, 0.8333, 0.4048], ["Ga", 0.5, 0.3333, 0.4048], ["Ga", 0.6667, 0.6667, 0.4048], ["Ga", 0.8333, 1.0, 0.4048], ["Ga", 0.6667, 0.1667, 0.4048], ["Ga", 0.8333, 0.5, 0.4048], ["Ga", 0.0, 0.8333, 0.4048], ["Ga", 1.0, 0.3333, 0.4048], ["N", 0.0, 0.5, 0.392], ["N", 0.1667, 0.8333, 0.392], ["N", 0.0, 0.0, 0.392], ["N", 0.1667, 0.3333, 0.392], ["N", 0.3333, 0.6667, 0.392], ["N", 0.3333, 0.1667, 0.392], ["N", 0.5, 0.5, 0.392], ["N", 0.6667, 0.8333, 0.392], ["N", 0.5, 0.0, 0.392], ["N", 0.6667, 0.3333, 0.392], ["N", 0.8333, 0.6667, 0.392], ["N", 0.8333, 0.1667, 0.392], ["Ga", 0.0, 0.5, 0.3529], ["Ga", 0.1667, 0.8333, 0.3529], ["Ga", 0.0, 0.0, 0.3529], ["Ga", 0.1667, 0.3333, 0.3529], ["Ga", 0.3333, 0.6667, 0.3529], ["Ga", 0.3333, 0.1667, 0.3529], ["Ga", 0.5, 0.5, 0.3529], ["Ga", 0.6667, 0.8333, 0.3529], ["Ga", 0.5, 0.0, 0.3529], ["Ga", 0.6667, 0.3333, 0.3529], ["Ga", 0.8333, 0.6667, 0.3529], ["Ga", 0.8333, 0.1667, 0.3529], ["N", 0.1667, 0.6667, 0.3402], ["N", 0.3333, 1.0, 0.3402], ["N", 0.1667, 0.1667, 0.3402], ["N", 0.3333, 0.5, 0.3402], ["N", 0.5, 0.8333, 0.3402], ["N", 0.5, 0.3333, 0.3402], ["N", 0.6667, 0.6667, 0.3402], ["N", 0.8333, 1.0, 0.3402], ["N", 0.6667, 0.1667, 0.3402], ["N", 0.8333, 0.5, 0.3402], ["N", 0.0, 0.8333, 0.3402], ["N", 1.0, 0.3333, 0.3402], ["H", 0.3333, 1.0, 0.3198], ["H", 0.1667, 0.1667, 0.3198], ["H", 0.3333, 0.5, 0.3198], ["H", 0.5, 0.8333, 0.3198], ["H", 0.6667, 0.6667, 0.3198], ["H", 0.6667, 0.1667, 0.3198], ["H", 0.8333, 0.5, 0.3198], ["H", 0.0, 0.8333, 0.3198], ["H", 1.0, 0.3333, 0.3198], ["Ga", 0.0003, 0.5045, 0.0012], ["Ga", 0.1703, 0.8388, 0.0017], ["Ga", 1.0, 0.9973, 0.9999], ["Ga", 0.1655, 0.3333, 0.0007], ["Ga", 0.3312, 0.6638, 0.0013], ["Ga", 0.345, 0.1669, 0.0008], ["Ga", 0.4998, 0.5087, 0.9988], ["Ga", 0.6708, 0.8367, 0.0023], ["Ga", 0.5019, 0.9968, 0.9994], ["Ga", 0.6724, 0.3395, 0.999], ["Ga", 0.8352, 0.6666, 0.0014], ["Ga", 0.8388, 0.171, 0.0002], ["N", 0.1679, 0.6705, 0.0129], ["N", 0.3404, 0.9999, 0.0144], ["N", 0.1716, 0.1652, 0.0109], ["N", 0.331, 0.4965, 0.0135], ["N", 0.5, 0.8307, 0.0133], ["N", 0.5048, 0.3415, 0.0111], ["N", 0.6689, 0.6689, 0.0128], ["N", 0.8388, 0.0052, 0.0133], ["N", 0.6679, 0.1676, 0.0108], ["N", 0.8337, 0.5008, 0.0146], ["N", 0.0008, 0.834, 0.0133], ["N", 0.0018, 0.3376, 0.0133], ["Ga", 0.1667, 0.6671, 0.0521], ["Ga", 0.3346, 0.9998, 0.0526], ["Ga", 0.1674, 0.1662, 0.0513], ["Ga", 0.3333, 0.4993, 0.0521], ["Ga", 0.4996, 0.8332, 0.0522], ["Ga", 0.5013, 0.3353, 0.0512], ["Ga", 0.6668, 0.6663, 0.052], ["Ga", 0.8346, 0.0011, 0.0522], ["Ga", 0.6666, 0.1669, 0.0511], ["Ga", 0.8333, 0.4998, 0.0526], ["Ga", 0.9999, 0.8333, 0.0522], ["Ga", 0.0002, 0.3341, 0.0522], ["N", 0.0, 0.5, 0.0647], ["N", 0.1667, 0.8333, 0.0647], ["N", 0.0, 0.0, 0.0647], ["N", 0.1667, 0.3333, 0.0647], ["N", 0.3333, 0.6667, 0.0647], ["N", 0.3333, 0.1667, 0.0647], ["N", 0.5, 0.5, 0.0647], ["N", 0.6667, 0.8333, 0.0647], ["N", 0.5, 0.0, 0.0647], ["N", 0.6667, 0.3333, 0.0647], ["N", 0.8333, 0.6667, 0.0647], ["N", 0.8333, 0.1667, 0.0647], ["Ga", 0.0, 0.5, 0.1038], ["Ga", 0.1667, 0.8333, 0.1038], ["Ga", 0.0, 0.0, 0.1038], ["Ga", 0.1667, 0.3333, 0.1038], ["Ga", 0.3333, 0.6667, 0.1038], ["Ga", 0.3333, 0.1667, 0.1038], ["Ga", 0.5, 0.5, 0.1038], ["Ga", 0.6667, 0.8333, 0.1038], ["Ga", 0.5, 0.0, 0.1038], ["Ga", 0.6667, 0.3333, 0.1038], ["Ga", 0.8333, 0.6667, 0.1038], ["Ga", 0.8333, 0.1667, 0.1038], ["N", 0.1667, 0.6667, 0.1165], ["N", 0.3333, 1.0, 0.1165], ["N", 0.1667, 0.1667, 0.1165], ["N", 0.3333, 0.5, 0.1165], ["N", 0.5, 0.8333, 0.1165], ["N", 0.5, 0.3333, 0.1165], ["N", 0.6667, 0.6667, 0.1165], ["N", 0.8333, 1.0, 0.1165], ["N", 0.6667, 0.1667, 0.1165], ["N", 0.8333, 0.5, 0.1165], ["N", 0.0, 0.8333, 0.1165], ["N", 1.0, 0.3333, 0.1165], ["Ga", 0.1667, 0.6667, 0.1556], ["Ga", 0.3333, 1.0, 0.1556], ["Ga", 0.1667, 0.1667, 0.1556], ["Ga", 0.3333, 0.5, 0.1556], ["Ga", 0.5, 0.8333, 0.1556], ["Ga", 0.5, 0.3333, 0.1556], ["Ga", 0.6667, 0.6667, 0.1556], ["Ga", 0.8333, 1.0, 0.1556], ["Ga", 0.6667, 0.1667, 0.1556], ["Ga", 0.8333, 0.5, 0.1556], ["Ga", 0.0, 0.8333, 0.1556], ["Ga", 1.0, 0.3333, 0.1556], ["N", 0.0, 0.5, 0.1684], ["N", 0.1667, 0.8333, 0.1684], ["N", 0.0, 0.0, 0.1684], ["N", 0.1667, 0.3333, 0.1684], ["N", 0.3333, 0.6667, 0.1684], ["N", 0.3333, 0.1667, 0.1684], ["N", 0.5, 0.5, 0.1684], ["N", 0.6667, 0.8333, 0.1684], ["N", 0.5, 0.0, 0.1684], ["N", 0.6667, 0.3333, 0.1684], ["N", 0.8333, 0.6667, 0.1684], ["N", 0.8333, 0.1667, 0.1684], ["Ga", 0.0, 0.5, 0.2075], ["Ga", 0.1667, 0.8333, 0.2075], ["Ga", 0.0, 0.0, 0.2075], ["Ga", 0.1667, 0.3333, 0.2075], ["Ga", 0.3333, 0.6667, 0.2075], ["Ga", 0.3333, 0.1667, 0.2075], ["Ga", 0.5, 0.5, 0.2075], ["Ga", 0.6667, 0.8333, 0.2075], ["Ga", 0.5, 0.0, 0.2075], ["Ga", 0.6667, 0.3333, 0.2075], ["Ga", 0.8333, 0.6667, 0.2075], ["Ga", 0.8333, 0.1667, 0.2075], ["N", 0.1667, 0.6667, 0.2203], ["N", 0.3333, 1.0, 0.2203], ["N", 0.1667, 0.1667, 0.2203], ["N", 0.3333, 0.5, 0.2203], ["N", 0.5, 0.8333, 0.2203], ["N", 0.5, 0.3333, 0.2203], ["N", 0.6667, 0.6667, 0.2203], ["N", 0.8333, 1.0, 0.2203], ["N", 0.6667, 0.1667, 0.2203], ["N", 0.8333, 0.5, 0.2203], ["N", 0.0, 0.8333, 0.2203], ["N", 1.0, 0.3333, 0.2203], ["H", 0.3333, 1.0, 0.2407], ["H", 0.1667, 0.1667, 0.2407], ["H", 0.3333, 0.5, 0.2407], ["H", 0.5, 0.8333, 0.2407], ["H", 0.6667, 0.6667, 0.2407], ["H", 0.6667, 0.1667, 0.2407], ["H", 0.8333, 0.5, 0.2407], ["H", 0.0, 0.8333, 0.2407], ["H", 1.0, 0.3333, 0.2407], ["P", 0.1484, 0.0841, 0.6622], ["O", 0.014, 0.4854, 0.8164], ["O", 0.7909, 0.2742, 0.7944], ["O", 0.1166, 0.0759, 0.7747], ["P", 0.8599, 0.1893, 0.6216], ["O", 0.5246, 0.9795, 0.8905], ["O", 0.97, 0.032, 0.8594], ["O", 0.0625, 0.7269, 0.9019], ["O", 0.7343, 0.9512, 0.8801], ["O", 0.4906, 0.562, 0.9638], ["O", 0.8204, 0.6348, 0.8812], ["P", 0.431, 0.7741, 0.615], ["O", 0.4584, 0.095, 0.8551], ["O", 0.2474, 0.0766, 0.8781], ["P", 0.2864, 0.0244, 0.95], ["O", 0.8477, 0.5217, 0.9235], ["P", 0.9236, 0.4378, 0.7932], ["O", 0.8487, 0.0645, 0.6396], ["P", 0.8659, 0.0569, 0.6708], ["O", 0.4087, 0.1329, 0.9669], ["O", 0.3189, 0.6632, 0.5972], ["O", 0.4754, 0.4702, 0.8131], ["O", 0.9418, 0.4877, 0.8823], ["Al", 0.0075, 0.3832, 0.736], ["O", 0.3086, 0.3337, 0.7663], ["P", 0.402, 0.1811, 0.8725], ["O", 0.9432, 0.6602, 0.6358], ["O", 0.8585, 0.6709, 0.5921], ["O", 0.3659, 0.3485, 0.7191], ["O", 0.7143, 0.3802, 0.9629], ["P", 0.267, 0.7101, 0.6636], ["O", 0.9826, 0.3243, 0.6262], ["P", 0.5751, 0.2314, 0.6732], ["O", 0.3961, 0.4503, 0.6712], ["O", 0.9657, 0.96, 0.9632], ["P", 0.3873, 0.3406, 0.6884], ["O", 0.1581, 0.9598, 0.6581], ["O", 0.038, 0.0413, 0.5961], ["O", 0.6074, 0.3433, 0.7625], ["P", 0.8541, 0.2946, 0.6981], ["O", 0.3024, 0.1696, 0.5974], ["O", 0.6875, 0.6239, 0.6333], ["O", 0.8881, 0.8556, 0.6458], ["P", 0.5888, 0.8904, 0.9479], ["O", 0.7683, 0.189, 0.8929], ["O", 0.737, 0.827, 0.8373], ["P", 0.3055, 0.4174, 0.7405], ["O", 0.0366, 0.936, 0.9145], ["O", 0.8056, 0.634, 0.6772], ["O", 0.373, 0.81, 0.6405], ["P", 0.6227, 0.2353, 0.6165], ["O", 0.3936, 0.5668, 0.7433], ["Al", 0.1808, 0.9082, 0.8954], ["O", 0.9774, 0.5224, 0.965], ["O", 0.6839, 0.9954, 0.9256], ["P", 0.0457, 0.0245, 0.9374], ["O", 0.4987, 0.0806, 0.6737], ["P", 0.8381, 0.7081, 0.6519], ["O", 0.4938, 0.2563, 0.8948], ["P", 0.1707, 0.1724, 0.6055], ["O", 0.3526, 0.1375, 0.7565], ["O", 0.4078, 0.2849, 0.8494], ["O", 0.1208, 0.8036, 0.5983], ["O", 0.6882, 0.8723, 0.9659], ["P", 0.3916, 0.5918, 0.9462], ["O", 0.1084, 0.2378, 0.8251], ["P", 0.4291, 0.9423, 0.862], ["O", 0.9948, 0.5441, 0.597], ["O", 0.5069, 0.1218, 0.6004], ["O", 0.2666, 0.1865, 0.6821], ["O", 0.5846, 0.2911, 0.6427], ["P", 0.0029, 0.2583, 0.9461], ["O", 0.149, 0.5875, 0.652], ["P", 0.8443, 0.5179, 0.9538], ["O", 0.5548, 0.1423, 0.7821], ["O", 0.1893, 0.8926, 0.9661], ["O", 0.9801, 0.4395, 0.7029], ["O", 0.5923, 0.3184, 0.8162], ["O", 0.7539, 0.9466, 0.6857], ["O", 0.0193, 0.0829, 0.6763], ["O", 0.838, 0.1058, 0.8386], ["O", 0.3151, 0.765, 0.69], ["P", 0.0072, 0.1853, 0.8465], ["O", 0.0268, 0.281, 0.8701], ["Al", 0.9413, 0.3386, 0.8911], ["O", 0.8934, 0.2126, 0.6777], ["O", 0.52, 0.536, 0.5963], ["P", 0.6789, 0.0347, 0.8955], ["O", 0.2049, 0.1115, 0.9465], ["O", 0.495, 0.7517, 0.9332], ["O", 0.7046, 0.7954, 0.5951], ["P", 0.982, 0.6701, 0.6059], ["O", 0.132, 0.3203, 0.9639], ["O", 0.7056, 0.3608, 0.5982], ["O", 0.5114, 0.9524, 0.9624], ["O", 0.1692, 0.1806, 0.6369], ["O", 0.7163, 0.1836, 0.6305], ["P", 0.671, 0.3148, 0.7898], ["P", 0.8077, 0.9586, 0.851], ["O", 0.5217, 0.3212, 0.6883], ["O", 0.8036, 0.4799, 0.7904], ["P", 0.9192, 0.6038, 0.8942], ["P", 0.6163, 0.667, 0.6124], ["O", 0.8355, 0.644, 0.9648], ["O", 0.49, 0.8903, 0.8428], ["O", 0.2844, 0.8613, 0.8736], ["O", 0.8701, 0.1894, 0.9632], ["O", 0.7322, 0.3076, 0.6845], ["O", 0.3035, 0.6284, 0.9654], ["O", 0.1788, 0.3074, 0.5958], ["O", 0.9983, 0.351, 0.9248], ["O", 0.8236, 0.1218, 0.5941], ["O", 0.517, 0.7101, 0.6284], ["O", 0.322, 0.4991, 0.9239], ["P", 0.5114, 0.178, 0.7545], ["P", 0.4553, 0.3351, 0.8201], ["O", 0.992, 0.4533, 0.7656], ["O", 0.5233, 0.9066, 0.6], ["O", 0.3092, 0.9803, 0.9232], ["O", 0.1496, 0.3557, 0.7337], ["O", 0.3403, 0.2041, 0.8032], ["P", 0.2628, 0.1799, 0.7754], ["O", 0.8356, 0.2314, 0.7259], ["O", 0.5402, 0.136, 0.729], ["O", 0.0074, 0.1379, 0.9286]]}, "structure_after_r2scan": {"lattice_angstrom": [[9.567, 5.524, 0.0], [-9.567, 5.524, 0.0], [0.0, 0.0, 50.062]], "sites_fractional": [["Ga", 0.997, 0.502, 0.562], ["Ga", 0.1624, 0.8319, 0.5615], ["Ga", 0.0015, 0.003, 0.559], ["Ga", 0.1672, 0.3333, 0.5596], ["Ga", 0.3307, 0.6657, 0.5592], ["Ga", 0.3308, 0.1631, 0.5616], ["Ga", 0.499, 0.5021, 0.5594], ["Ga", 0.669, 0.8321, 0.5601], ["Ga", 0.5015, 0.0015, 0.5679], ["Ga", 0.668, 0.3366, 0.5596], ["Ga", 0.8327, 0.6679, 0.5561], ["Ga", 0.8277, 0.1609, 0.5589], ["N", 0.1641, 0.6665, 0.5478], ["N", 0.3342, 0.9964, 0.5504], ["N", 0.1688, 0.1679, 0.5461], ["N", 0.3319, 0.5001, 0.547], ["N", 0.5018, 0.8362, 0.5494], ["N", 0.4969, 0.3323, 0.5489], ["N", 0.6647, 0.6653, 0.5459], ["N", 0.8334, 0.9974, 0.5467], ["N", 0.6617, 0.1657, 0.5482], ["N", 0.8332, 0.499, 0.5463], ["N", 0.0025, 0.8382, 0.5465], ["N", 0.9976, 0.3337, 0.5492], ["Ga", 0.1658, 0.6668, 0.5089], ["Ga", 0.3344, 0.9991, 0.5103], ["Ga", 0.1674, 0.1668, 0.5082], ["Ga", 0.3332, 0.5001, 0.5083], ["Ga", 0.5007, 0.8352, 0.5098], ["Ga", 0.4991, 0.3328, 0.5092], ["Ga", 0.666, 0.6667, 0.5077], ["Ga", 0.8335, 0.9991, 0.5082], ["Ga", 0.6643, 0.1654, 0.5093], ["Ga", 0.8336, 0.499, 0.508], ["Ga", 0.0017, 0.8351, 0.5081], ["Ga", 0.9998, 0.334, 0.5092], ["N", 0.0, 0.5, 0.4958], ["N", 0.1667, 0.8333, 0.4958], ["N", 0.0, 0.0, 0.4958], ["N", 0.1667, 0.3333, 0.4958], ["N", 0.3333, 0.6667, 0.4958], ["N", 0.3333, 0.1667, 0.4958], ["N", 0.5, 0.5, 0.4958], ["N", 0.6667, 0.8333, 0.4958], ["N", 0.5, 0.0, 0.4958], ["N", 0.6667, 0.3333, 0.4958], ["N", 0.8333, 0.6667, 0.4958], ["N", 0.8333, 0.1667, 0.4958], ["Ga", 0.0, 0.5, 0.4567], ["Ga", 0.1667, 0.8333, 0.4567], ["Ga", 0.0, 0.0, 0.4567], ["Ga", 0.1667, 0.3333, 0.4567], ["Ga", 0.3333, 0.6667, 0.4567], ["Ga", 0.3333, 0.1667, 0.4567], ["Ga", 0.5, 0.5, 0.4567], ["Ga", 0.6667, 0.8333, 0.4567], ["Ga", 0.5, 0.0, 0.4567], ["Ga", 0.6667, 0.3333, 0.4567], ["Ga", 0.8333, 0.6667, 0.4567], ["Ga", 0.8333, 0.1667, 0.4567], ["N", 0.1667, 0.6667, 0.4439], ["N", 0.3333, 1.0, 0.4439], ["N", 0.1667, 0.1667, 0.4439], ["N", 0.3333, 0.5, 0.4439], ["N", 0.5, 0.8333, 0.4439], ["N", 0.5, 0.3333, 0.4439], ["N", 0.6667, 0.6667, 0.4439], ["N", 0.8333, 1.0, 0.4439], ["N", 0.6667, 0.1667, 0.4439], ["N", 0.8333, 0.5, 0.4439], ["N", 0.0, 0.8333, 0.4439], ["N", 1.0, 0.3333, 0.4439], ["Ga", 0.1667, 0.6667, 0.4048], ["Ga", 0.3333, 1.0, 0.4048], ["Ga", 0.1667, 0.1667, 0.4048], ["Ga", 0.3333, 0.5, 0.4048], ["Ga", 0.5, 0.8333, 0.4048], ["Ga", 0.5, 0.3333, 0.4048], ["Ga", 0.6667, 0.6667, 0.4048], ["Ga", 0.8333, 1.0, 0.4048], ["Ga", 0.6667, 0.1667, 0.4048], ["Ga", 0.8333, 0.5, 0.4048], ["Ga", 0.0, 0.8333, 0.4048], ["Ga", 1.0, 0.3333, 0.4048], ["N", 0.0, 0.5, 0.392], ["N", 0.1667, 0.8333, 0.392], ["N", 0.0, 0.0, 0.392], ["N", 0.1667, 0.3333, 0.392], ["N", 0.3333, 0.6667, 0.392], ["N", 0.3333, 0.1667, 0.392], ["N", 0.5, 0.5, 0.392], ["N", 0.6667, 0.8333, 0.392], ["N", 0.5, 0.0, 0.392], ["N", 0.6667, 0.3333, 0.392], ["N", 0.8333, 0.6667, 0.392], ["N", 0.8333, 0.1667, 0.392], ["Ga", 0.0, 0.5, 0.3529], ["Ga", 0.1667, 0.8333, 0.3529], ["Ga", 0.0, 0.0, 0.3529], ["Ga", 0.1667, 0.3333, 0.3529], ["Ga", 0.3333, 0.6667, 0.3529], ["Ga", 0.3333, 0.1667, 0.3529], ["Ga", 0.5, 0.5, 0.3529], ["Ga", 0.6667, 0.8333, 0.3529], ["Ga", 0.5, 0.0, 0.3529], ["Ga", 0.6667, 0.3333, 0.3529], ["Ga", 0.8333, 0.6667, 0.3529], ["Ga", 0.8333, 0.1667, 0.3529], ["N", 0.1667, 0.6667, 0.3402], ["N", 0.3333, 1.0, 0.3402], ["N", 0.1667, 0.1667, 0.3402], ["N", 0.3333, 0.5, 0.3402], ["N", 0.5, 0.8333, 0.3402], ["N", 0.5, 0.3333, 0.3402], ["N", 0.6667, 0.6667, 0.3402], ["N", 0.8333, 1.0, 0.3402], ["N", 0.6667, 0.1667, 0.3402], ["N", 0.8333, 0.5, 0.3402], ["N", 0.0, 0.8333, 0.3402], ["N", 1.0, 0.3333, 0.3402], ["H", 0.3333, 1.0, 0.3198], ["H", 0.1667, 0.1667, 0.3198], ["H", 0.3333, 0.5, 0.3198], ["H", 0.5, 0.8333, 0.3198], ["H", 0.6667, 0.6667, 0.3198], ["H", 0.6667, 0.1667, 0.3198], ["H", 0.8333, 0.5, 0.3198], ["H", 0.0, 0.8333, 0.3198], ["H", 1.0, 0.3333, 0.3198], ["Ga", 0.9986, 0.5036, 0.0007], ["Ga", 0.1691, 0.8383, 0.0016], ["Ga", 0.9985, 0.9965, 0.0003], ["Ga", 0.1633, 0.3322, 0.0001], ["Ga", 0.3297, 0.6628, 0.001], ["Ga", 0.3434, 0.1662, 0.0004], ["Ga", 0.4983, 0.5082, 0.9984], ["Ga", 0.6695, 0.8364, 0.0016], ["Ga", 0.5002, 0.9958, 0.9989], ["Ga", 0.6704, 0.338, 0.9995], ["Ga", 0.834, 0.666, 0.0011], ["Ga", 0.8373, 0.1701, 0.9998], ["N", 0.1663, 0.6696, 0.0127], ["N", 0.3397, 0.9998, 0.0143], ["N", 0.1706, 0.1649, 0.0109], ["N", 0.3292, 0.4952, 0.0133], ["N", 0.4987, 0.8301, 0.0132], ["N", 0.503, 0.3407, 0.0111], ["N", 0.6679, 0.6687, 0.0126], ["N", 0.8369, 0.0045, 0.0133], ["N", 0.6664, 0.1662, 0.0109], ["N", 0.8328, 0.5004, 0.0147], ["N", 0.9996, 0.8329, 0.0135], ["N", 0.0004, 0.337, 0.0132], ["Ga", 0.1664, 0.6669, 0.0519], ["Ga", 0.3347, 0.9998, 0.0525], ["Ga", 0.1673, 0.1664, 0.0512], ["Ga", 0.3329, 0.4991, 0.0519], ["Ga", 0.4995, 0.8331, 0.0519], ["Ga", 0.5009, 0.3353, 0.0511], ["Ga", 0.6667, 0.6665, 0.0517], ["Ga", 0.8341, 0.001, 0.0521], ["Ga", 0.6664, 0.1665, 0.051], ["Ga", 0.8333, 0.5, 0.0525], ["Ga", 0.9996, 0.833, 0.0522], ["Ga", 0.0, 0.3341, 0.0519], ["N", 0.0, 0.5, 0.0647], ["N", 0.1667, 0.8333, 0.0647], ["N", 0.0, 0.0, 0.0647], ["N", 0.1667, 0.3333, 0.0647], ["N", 0.3333, 0.6667, 0.0647], ["N", 0.3333, 0.1667, 0.0647], ["N", 0.5, 0.5, 0.0647], ["N", 0.6667, 0.8333, 0.0647], ["N", 0.5, 0.0, 0.0647], ["N", 0.6667, 0.3333, 0.0647], ["N", 0.8333, 0.6667, 0.0647], ["N", 0.8333, 0.1667, 0.0647], ["Ga", 0.0, 0.5, 0.1038], ["Ga", 0.1667, 0.8333, 0.1038], ["Ga", 0.0, 0.0, 0.1038], ["Ga", 0.1667, 0.3333, 0.1038], ["Ga", 0.3333, 0.6667, 0.1038], ["Ga", 0.3333, 0.1667, 0.1038], ["Ga", 0.5, 0.5, 0.1038], ["Ga", 0.6667, 0.8333, 0.1038], ["Ga", 0.5, 0.0, 0.1038], ["Ga", 0.6667, 0.3333, 0.1038], ["Ga", 0.8333, 0.6667, 0.1038], ["Ga", 0.8333, 0.1667, 0.1038], ["N", 0.1667, 0.6667, 0.1165], ["N", 0.3333, 1.0, 0.1165], ["N", 0.1667, 0.1667, 0.1165], ["N", 0.3333, 0.5, 0.1165], ["N", 0.5, 0.8333, 0.1165], ["N", 0.5, 0.3333, 0.1165], ["N", 0.6667, 0.6667, 0.1165], ["N", 0.8333, 1.0, 0.1165], ["N", 0.6667, 0.1667, 0.1165], ["N", 0.8333, 0.5, 0.1165], ["N", 0.0, 0.8333, 0.1165], ["N", 1.0, 0.3333, 0.1165], ["Ga", 0.1667, 0.6667, 0.1556], ["Ga", 0.3333, 1.0, 0.1556], ["Ga", 0.1667, 0.1667, 0.1556], ["Ga", 0.3333, 0.5, 0.1556], ["Ga", 0.5, 0.8333, 0.1556], ["Ga", 0.5, 0.3333, 0.1556], ["Ga", 0.6667, 0.6667, 0.1556], ["Ga", 0.8333, 1.0, 0.1556], ["Ga", 0.6667, 0.1667, 0.1556], ["Ga", 0.8333, 0.5, 0.1556], ["Ga", 0.0, 0.8333, 0.1556], ["Ga", 1.0, 0.3333, 0.1556], ["N", 0.0, 0.5, 0.1684], ["N", 0.1667, 0.8333, 0.1684], ["N", 0.0, 0.0, 0.1684], ["N", 0.1667, 0.3333, 0.1684], ["N", 0.3333, 0.6667, 0.1684], ["N", 0.3333, 0.1667, 0.1684], ["N", 0.5, 0.5, 0.1684], ["N", 0.6667, 0.8333, 0.1684], ["N", 0.5, 0.0, 0.1684], ["N", 0.6667, 0.3333, 0.1684], ["N", 0.8333, 0.6667, 0.1684], ["N", 0.8333, 0.1667, 0.1684], ["Ga", 0.0, 0.5, 0.2075], ["Ga", 0.1667, 0.8333, 0.2075], ["Ga", 0.0, 0.0, 0.2075], ["Ga", 0.1667, 0.3333, 0.2075], ["Ga", 0.3333, 0.6667, 0.2075], ["Ga", 0.3333, 0.1667, 0.2075], ["Ga", 0.5, 0.5, 0.2075], ["Ga", 0.6667, 0.8333, 0.2075], ["Ga", 0.5, 0.0, 0.2075], ["Ga", 0.6667, 0.3333, 0.2075], ["Ga", 0.8333, 0.6667, 0.2075], ["Ga", 0.8333, 0.1667, 0.2075], ["N", 0.1667, 0.6667, 0.2203], ["N", 0.3333, 1.0, 0.2203], ["N", 0.1667, 0.1667, 0.2203], ["N", 0.3333, 0.5, 0.2203], ["N", 0.5, 0.8333, 0.2203], ["N", 0.5, 0.3333, 0.2203], ["N", 0.6667, 0.6667, 0.2203], ["N", 0.8333, 1.0, 0.2203], ["N", 0.6667, 0.1667, 0.2203], ["N", 0.8333, 0.5, 0.2203], ["N", 0.0, 0.8333, 0.2203], ["N", 1.0, 0.3333, 0.2203], ["H", 0.3333, 1.0, 0.2407], ["H", 0.1667, 0.1667, 0.2407], ["H", 0.3333, 0.5, 0.2407], ["H", 0.5, 0.8333, 0.2407], ["H", 0.6667, 0.6667, 0.2407], ["H", 0.6667, 0.1667, 0.2407], ["H", 0.8333, 0.5, 0.2407], ["H", 0.0, 0.8333, 0.2407], ["H", 1.0, 0.3333, 0.2407], ["P", 0.1212, 0.09, 0.6634], ["O", 0.934, 0.3984, 0.8172], ["O", 0.714, 0.2182, 0.7896], ["O", 0.0668, 0.1061, 0.7681], ["P", 0.8154, 0.1602, 0.6155], ["O", 0.5154, 0.9801, 0.8898], ["O", 0.9587, 0.0324, 0.8571], ["O", 0.0565, 0.7146, 0.906], ["O", 0.7221, 0.9486, 0.8785], ["O", 0.4886, 0.5627, 0.9637], ["O", 0.826, 0.6434, 0.8822], ["P", 0.3912, 0.7411, 0.6158], ["O", 0.4265, 0.0722, 0.8535], ["O", 0.2153, 0.047, 0.8777], ["P", 0.28, 0.022, 0.9498], ["O", 0.8331, 0.5095, 0.9237], ["P", 0.8562, 0.3745, 0.7926], ["O", 0.823, 0.0596, 0.6367], ["P", 0.8344, 0.06, 0.6684], ["O", 0.4028, 0.1313, 0.9665], ["O", 0.2997, 0.6282, 0.5958], ["O", 0.4356, 0.4513, 0.8143], ["O", 0.9354, 0.4855, 0.8825], ["Al", 0.9621, 0.3605, 0.7343], ["O", 0.2822, 0.3532, 0.763], ["P", 0.3641, 0.157, 0.8696], ["O", 0.9392, 0.6696, 0.6359], ["O", 0.8532, 0.6792, 0.5921], ["O", 0.3519, 0.3837, 0.7163], ["O", 0.7065, 0.3765, 0.9635], ["P", 0.2148, 0.6172, 0.6628], ["O", 0.9454, 0.2861, 0.6082], ["P", 0.536, 0.2342, 0.6706], ["O", 0.3599, 0.4562, 0.6668], ["O", 0.959, 0.9576, 0.9641], ["P", 0.357, 0.356, 0.686], ["O", 0.1323, 0.966, 0.6617], ["O", 0.019, 0.0522, 0.5954], ["O", 0.5586, 0.3261, 0.7598], ["P", 0.8128, 0.2857, 0.6957], ["O", 0.2789, 0.1458, 0.5979], ["O", 0.6764, 0.6225, 0.6332], ["O", 0.8701, 0.8563, 0.6455], ["P", 0.5837, 0.8883, 0.9472], ["O", 0.7599, 0.1868, 0.8927], ["O", 0.7278, 0.8267, 0.8353], ["P", 0.2712, 0.4345, 0.7375], ["O", 0.0231, 0.9229, 0.916], ["O", 0.7957, 0.6341, 0.6768], ["O", 0.3081, 0.7385, 0.6414], ["P", 0.6091, 0.2434, 0.6149], ["O", 0.3416, 0.5837, 0.7411], ["Al", 0.1684, 0.8916, 0.8967], ["O", 0.9705, 0.515, 0.9646], ["O", 0.6762, 0.9905, 0.9245], ["P", 0.0363, 0.0171, 0.938], ["O", 0.449, 0.0845, 0.6692], ["P", 0.8267, 0.7106, 0.6518], ["O", 0.4598, 0.2492, 0.8899], ["P", 0.1597, 0.1712, 0.6056], ["O", 0.2968, 0.1434, 0.75], ["O", 0.3428, 0.2366, 0.845], ["O", 0.1159, 0.8083, 0.5981], ["O", 0.6835, 0.8715, 0.9654], ["P", 0.3878, 0.5898, 0.9459], ["O", 0.0918, 0.2378, 0.8228], ["P", 0.4107, 0.9267, 0.8621], ["O", 0.9872, 0.5493, 0.5975], ["O", 0.5006, 0.1274, 0.5979], ["O", 0.2312, 0.201, 0.6834], ["O", 0.5645, 0.2981, 0.6399], ["P", 0.9966, 0.2534, 0.9456], ["O", 0.1145, 0.4877, 0.6499], ["P", 0.8372, 0.512, 0.9539], ["O", 0.4785, 0.1118, 0.7762], ["O", 0.1851, 0.8904, 0.9662], ["O", 0.9343, 0.4299, 0.7024], ["O", 0.5305, 0.2798, 0.8129], ["O", 0.7192, 0.9495, 0.6827], ["O", 0.9872, 0.0906, 0.6748], ["O", 0.8227, 0.1042, 0.8371], ["O", 0.249, 0.6701, 0.6898], ["P", 0.9927, 0.1857, 0.8445], ["O", 0.0159, 0.279, 0.8686], ["Al", 0.9329, 0.3346, 0.8903], ["O", 0.8561, 0.2151, 0.6732], ["O", 0.5121, 0.532, 0.596], ["P", 0.6691, 0.0321, 0.8943], ["O", 0.1964, 0.1064, 0.9464], ["O", 0.4893, 0.7486, 0.9328], ["O", 0.6862, 0.7931, 0.5959], ["P", 0.976, 0.677, 0.606], ["O", 0.1255, 0.3153, 0.9635], ["O", 0.6939, 0.369, 0.5969], ["O", 0.5064, 0.9501, 0.962], ["O", 0.1502, 0.1807, 0.6367], ["O", 0.7041, 0.1941, 0.6292], ["P", 0.6081, 0.2772, 0.7864], ["P", 0.7967, 0.9577, 0.8491], ["O", 0.4896, 0.3331, 0.6842], ["O", 0.7514, 0.435, 0.7898], ["P", 0.9148, 0.6, 0.8955], ["P", 0.6008, 0.6626, 0.6127], ["O", 0.8331, 0.6411, 0.9646], ["O", 0.4701, 0.8729, 0.843], ["O", 0.2708, 0.8421, 0.8755], ["O", 0.8642, 0.1874, 0.9629], ["O", 0.6892, 0.2983, 0.6831], ["O", 0.3, 0.6264, 0.9653], ["O", 0.1939, 0.3154, 0.5956], ["O", 0.9929, 0.3447, 0.9239], ["O", 0.7387, 0.0691, 0.5912], ["O", 0.4964, 0.6977, 0.6287], ["O", 0.3162, 0.4943, 0.9241], ["P", 0.4505, 0.1668, 0.7493], ["P", 0.4022, 0.3086, 0.8175], ["O", 0.9369, 0.4016, 0.7661], ["O", 0.461, 0.8824, 0.6032], ["O", 0.3036, 0.978, 0.9232], ["O", 0.1158, 0.3548, 0.7289], ["O", 0.2883, 0.1958, 0.7975], ["P", 0.2164, 0.1929, 0.7701], ["O", 0.7933, 0.2092, 0.7221], ["O", 0.4822, 0.1322, 0.7234], ["O", 0.9982, 0.1301, 0.9286]]}, "definitions": "The barrier for holes is the channel's valence edge less the insulator's, and that for electrons is the insulator's conduction edge less the channel's. By our own rule, the glass's valence edge passes over one filled level for every 20 anions, which in oxides usually puts it 0.2 to 0.7 eV under the highest, and with nitrogen can put it further. Its conduction edge passes over up to as many empty levels that are spread over fewer than ten atoms.", "run_times": ["r²SCAN and HSE06 on the channel's crystal (4 atoms): 11 s on 16 vCPUs (Intel Xeon).", "melt, quench and vibrations of the glass with PET-MAD, 6 runs (109 atoms): 1,980 to 2,245 s each on 4 vCPUs (AMD EPYC).", "r²SCAN relaxation of the glass in the DFT code, 6 runs (109 atoms): 402 to 866 s each on 16 vCPUs (AMD EPYC, Intel Xeon).", "levels of the glass in the DFT code, once with HSE06 and twice with dielectric-dependent PBE0, 6 runs (109 atoms): 242 to 1,075 s each on 16 vCPUs (AMD EPYC, Intel Xeon).", "melt and quench of the insulator on the channel with PET-MAD, 10 runs (293 atoms): 911 to 1,901 s each on 16 vCPUs (AMD EPYC, Intel Xeon).", "r²SCAN relaxation of the stack in the DFT code, 10 runs (383 atoms): 719 to 1,563 s each on 16 vCPUs (AMD EPYC, Intel Xeon)."]}